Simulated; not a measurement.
{"formula": "LiGaMo2O8", "space_group": "P-1", "property": "Seebeck coefficient against doping and temperature", "of": {"carriers": "holes"}, "method": {"name": "Boltzmann equation at a constant relaxation time, on r²SCAN's bands with spin–orbit coupling", "program": "The DFT code and BoltzTraP2 26.3.1", "known_error": "In our only tests with gaps over 1 eV in r²SCAN, on three oxides and TiCoSb, whose gaps reach 2.2 eV, it fell short of all 14 measured coefficients, typically by a third."}, "notes": ["BoltzTraP2 interpolated the bands from 71 k-points that symmetry leaves distinct, and misses further points near the edges by about 4 meV.", "Each mass is that of one parabolic band with as many holes and the same conductivity or Seebeck coefficient.", "The values without an axis are for grains of all orientations side by side. In so low a symmetry the axes are the conductivity's principal ones, which are found anew at each doping and temperature.", "While one sign of carrier conducts, the coefficient depends on how the relaxation time changes with energy, and not on its length. The second set of values has scattering in proportion to the density of states, which in doped crystals missed measurements by more, nearly always falling short, and sometimes had the wrong sign.", "Doping only moves the Fermi level in the static crystal's bands, which is crude at 10²¹ per cm³. Phonon drag and polarons are left out, and whether the crystal can be so doped or so heated isn't calculated.", "The remaining notes are on the crystal's structure and ground state.", "In a wide-gap oxide of Ti, V, Nb, Ta, Mo or W, the gap in r²SCAN is typically 0 to 15% below the measured edge of absorption, by our tests."], "caution": "Some of these results are doubtful; see the notes after them.", "values": {"net_doping_per_cm3": [1e+18, 1e+19, 1e+20, 1e+21], "seebeck_coefficient_microvolt_per_K": {"300 K": [763, 565, 366, 166], "600 K": [842, 644, 446, 252], "900 K": [886, 688, 490, 293]}, "seebeck_coefficient_with_scattering_by_density_of_states_microvolt_per_K": {"300 K": [754, 556, 358, 170], "600 K": [839, 641, 443, 248], "900 K": [877, 679, 480, 283]}, "seebeck_coefficient_by_axis_microvolt_per_K": {"best conducting": {"300 K": [750, 552, 353, 147], "600 K": [800, 602, 404, 236], "900 K": [905, 707, 509, 310]}, "second": {"300 K": [774, 576, 378, 183], "600 K": [875, 677, 478, 254], "900 K": [852, 654, 455, 261]}, "third": {"300 K": [783, 585, 386, 190], "600 K": [868, 670, 471, 276], "900 K": [901, 703, 504, 306]}}, "conductivity_over_relaxation_time_1e18_per_ohm_m_s": {"300 K": [0.0013, 0.013, 0.13, 1.1], "600 K": [0.00088, 0.0088, 0.087, 0.82], "900 K": [0.00074, 0.0074, 0.074, 0.72]}, "conductivity_over_relaxation_time_by_axis_1e18_per_ohm_m_s": {"best conducting": {"300 K": [0.0021, 0.021, 0.21, 1.8], "600 K": [0.0011, 0.011, 0.11, 0.97], "900 K": [0.00093, 0.0093, 0.093, 0.93]}, "second": {"300 K": [0.0012, 0.012, 0.11, 0.99], "600 K": [0.00095, 0.0095, 0.095, 0.92], "900 K": [0.00075, 0.0075, 0.074, 0.69]}, "third": {"300 K": [0.00073, 0.0073, 0.072, 0.63], "600 K": [0.00059, 0.0059, 0.059, 0.57], "900 K": [0.00055, 0.0056, 0.055, 0.55]}}, "fermi_level_below_the_valence_band_top_eV": {"300 K": [-0.19, -0.13, -0.07, -0.01], "600 K": [-0.42, -0.3, -0.18, -0.06], "900 K": [-0.67, -0.49, -0.31, -0.12]}, "conductivity_mass_in_electron_masses": {"300 K": [21, 21, 22, 25], "600 K": [32, 32, 32, 34], "900 K": [38, 38, 38, 39]}, "seebeck_mass_in_electron_masses": {"300 K": [8.1, 8.1, 8.0, 7.1], "600 K": [7.5, 7.5, 7.5, 7.4], "900 K": [7.0, 7.0, 7.0, 6.9]}, "highest_power_factor_over_relaxation_time_1e10_W_per_m_K2_s": {"300 K": 3.2, "600 K": 5.2, "900 K": 6.2}, "doping_at_that_power_factor_per_cm3": {"300 K": 7e+20, "600 K": 1e+21, "900 K": 1e+21}, "seebeck_coefficient_at_that_power_factor_microvolt_per_K": {"300 K": 203, "600 K": 252, "900 K": 293}, "gap_of_these_bands_eV": 3.95}, "structure": {"cell": {"a": 6.719, "b": 7.09, "c": 7.309, "alpha": 91.03, "beta": 110.51, "gamma": 105.15}, "sites": [["Li", "2i", 0.229, 0.0518, 0.2496], ["Ga", "2i", 0.4048, 0.5998, 0.8199], ["Mo", "2i", 0.1774, 0.5334, 0.2842], ["Mo", "2i", 0.3314, 0.0755, 0.7872], ["O", "2i", 0.0914, 0.9822, 0.8299], ["O", "2i", 0.1146, 0.5518, 0.8465], ["O", "2i", 0.2412, 0.5396, 0.5404], ["O", "2i", 0.2525, 0.0753, 0.5381], ["O", "2i", 0.2807, 0.773, 0.2411], ["O", "2i", 0.3119, 0.3679, 0.2252], ["O", "2i", 0.422, 0.3414, 0.8887], ["O", "2i", 0.4812, 0.8837, 0.8462]], "relaxed_in": "r²SCAN", "starting_structure": "a measured one from the Crystallography Open Database"}, "ground_state": {"method": "r²SCAN", "program": "dft", "energy_above_hull_meV_per_atom": 0, "magnetic_order": "none"}, "notes_on_the_results": {"notes": ["The holes are so heavy that they may hop rather than move in bands, which the calculation assumes.", "The bands have a gap of 3.95 eV, against a gap of 3.95 eV without spin–orbit coupling.", "Within 0.3 eV of their top, the valence bands have maxima at a point near k = (0.32, 0.42, −0.57) (2 valleys), at the zone-boundary point k = (−0.5, 0.5, 0.5) (one valley, 0.09 eV lower), at a point near k = (0.02, −0.2, 0.15) (2 valleys, 0.12 eV lower), at the zone-boundary point k = (−0.5, 0.5, 0.5) (one valley, 0.13 eV lower) and further off at other points. Here k is in the reciprocal axes of the conventional cell. Valleys with a barrier of under 15 meV between them count as one.", "The highest power factor is sought among the dopings of 10¹⁷ to 10²¹ per cm³ that give the coefficient the carriers' own sign, and leave the Fermi level within 0.5 eV of the gap. At 600 and 900 K it is still rising at one of those limits."]}, "run_times": {"this_property": ["r²SCAN+SOC single point with band energies, 2 runs (24 atoms, 36 k-points): 35 s (bands at 71 k-points) and 56 s (bands at 40 k-points) on 16 vCPUs (Intel Xeon).", "BoltzTraP2, band interpolation and Boltzmann transport (24 atoms, 26 bands, 71 irreducible k-points): 6 s on 4 vCPUs (Intel Xeon).", "BoltzTraP2, band interpolation and search for valleys (24 atoms, 26 bands, 71 irreducible k-points): 3 s on 4 vCPUs (Intel Xeon).", "Together these used 25 vCPU-minutes."]}}